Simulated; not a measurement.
{"formula": "ZrSe2S", "space_group": "P2_1/m", "property": "infrared spectrum", "method": {"name": "r²SCAN+rVV10, from the harmonic vibrations at Γ and the Born charges, with the response to a field in r²SCAN", "program": "dft", "known_error": "In our tests of r²SCAN on 200 measured infrared and Raman lines of 41 crystals, half of the frequencies were within 1.6% and nine in ten within 7%, soft ones worst, but no intensity was compared with a measurement."}, "notes": ["By symmetry, the optical modes are 8Ag + 4Bg, seen in Raman spectra alone; and 3Au + 6Bu, seen in infrared spectra alone.", "Only a few kinds of bond are examined in naming a mode's motion, so it may also stretch others.", "The lines are at their harmonic, transverse frequencies. Stability away from Γ wasn't calculated. Intensities are areas, averaged over directions and for a mole of the formula as it's written. A relative one has the largest as 100, and is null where symmetry forbids the line. Brackets give the direction of the field that is absorbed. Only the main shares of the kinetic energy are given."], "caution": "The crystal's structure or ground state is in some doubt; see the notes after the results.", "values": {"infrared_active_lines": 9, "strongest_line_cm-1": 238, "its_intensity_km_per_mol": 504, "total_intensity_km_per_mol": 972, "highest_polar_longitudinal_frequency_cm-1": 356, "lines": [{"frequency_cm-1": 44, "symmetry": "Ag", "relative_intensity": null, "raman_active": true, "kinetic_energy": "Se 99%"}, {"frequency_cm-1": 45, "symmetry": "Au (∥ b)", "relative_intensity": 0, "raman_active": false, "kinetic_energy": "Se 100%"}, {"frequency_cm-1": 47, "symmetry": "Bg", "relative_intensity": null, "raman_active": true, "kinetic_energy": "Se 100%"}, {"frequency_cm-1": 51, "symmetry": "Bu (⊥ b)", "relative_intensity": 1, "raman_active": false, "kinetic_energy": "Se 87%"}, {"frequency_cm-1": 70, "symmetry": "Ag", "relative_intensity": null, "raman_active": true, "kinetic_energy": "Se 60%, Zr 40%"}, {"frequency_cm-1": 74, "symmetry": "Bg", "relative_intensity": null, "raman_active": true, "kinetic_energy": "Se 74%, Zr 24%"}, {"frequency_cm-1": 112, "symmetry": "Ag", "relative_intensity": null, "raman_active": true, "kinetic_energy": "Se 80%, Zr 19%"}, {"frequency_cm-1": 160, "symmetry": "Au (∥ b)", "relative_intensity": 21, "raman_active": false, "kinetic_energy": "Se 44%, Zr 38%, S 18%"}, {"frequency_cm-1": 167, "symmetry": "Bu (⊥ b)", "relative_intensity": 6, "raman_active": false, "kinetic_energy": "Se 48%, S 41%"}, {"frequency_cm-1": 179, "symmetry": "Bg", "relative_intensity": null, "raman_active": true, "kinetic_energy": "Zr 70%, Se 26%"}, {"frequency_cm-1": 199, "symmetry": "Ag", "relative_intensity": null, "raman_active": true, "kinetic_energy": "Zr 58%, Se 41%"}, {"frequency_cm-1": 200, "symmetry": "Bu (⊥ b)", "relative_intensity": 2, "raman_active": false, "kinetic_energy": "Se 47%, Zr 40%"}, {"frequency_cm-1": 216, "symmetry": "Ag", "relative_intensity": null, "raman_active": true, "kinetic_energy": "Zr 60%, Se 31%"}, {"frequency_cm-1": 238, "symmetry": "Au (∥ b)", "relative_intensity": 100, "raman_active": false, "kinetic_energy": "S 70%, Zr 29%"}, {"frequency_cm-1": 240, "symmetry": "Bg", "relative_intensity": null, "raman_active": true, "kinetic_energy": "S 94%"}, {"frequency_cm-1": 241, "symmetry": "Bu (⊥ b)", "relative_intensity": 39, "raman_active": false, "kinetic_energy": "Zr 47%, S 44%"}, {"frequency_cm-1": 280, "symmetry": "Ag", "relative_intensity": null, "raman_active": true, "kinetic_energy": "S 98%"}, {"frequency_cm-1": 294, "symmetry": "Bu (⊥ b)", "relative_intensity": 1, "raman_active": false, "kinetic_energy": "Se 93%", "motion": "stretches Se–Se"}, {"frequency_cm-1": 301, "symmetry": "Ag", "relative_intensity": null, "raman_active": true, "kinetic_energy": "Se 65%, S 35%", "motion": "stretches Se–Se"}, {"frequency_cm-1": 308, "symmetry": "Ag", "relative_intensity": null, "raman_active": true, "kinetic_energy": "S 55%, Se 25%, Zr 20%"}, {"frequency_cm-1": 341, "symmetry": "Bu (⊥ b)", "relative_intensity": 23, "raman_active": false, "kinetic_energy": "S 69%, Zr 27%"}]}, "structure": {"cell": {"a": 5.288, "b": 3.709, "c": 9.36, "beta": 97.61}, "sites": [["Zr", "2e", 0.2167, 0.25, 0.3536], ["Se", "2e", 0.0512, 0.25, 0.8226], ["Se", "2e", 0.6108, 0.25, 0.8305], ["S", "2e", 0.7375, 0.25, 0.4497]], "relaxed_in": "r²SCAN+rVV10", "starting_structure": "a calculated one from the Open Quantum Materials Database"}, "ground_state": {"method": "r²SCAN+rVV10", "program": "dft", "energy_above_hull_meV_per_atom": 0, "magnetic_order": "none"}, "notes_on_the_results": {"notes": ["The Born charges, as means over directions and each element's atoms, are 3.51 for Zr, −0.71 for Se and −2.08 for S. A line's dipole needn't follow from the mean Born charges, since their principal values run from 2.25 to 5.66 for Zr, from −1.56 to 0.17 for Se and from −2.63 to −1.35 for S.", "The remaining notes are on the crystal's structure and ground state.", "At its size, the gap in r²SCAN+rVV10 is typically 20 to 40% too narrow, by our tests, and can be under half the real one."]}, "run_times": {"this_property": ["r²SCAN+rVV10 finite-difference Γ-point phonons with their ground state (8 atoms, 126 k-points): 70 s on 16 vCPUs (AMD EPYC).", "r²SCAN DFPT permittivity and Born charges with their ground state (8 atoms, 126 k-points, 840-point k-mesh for the density and further k-points of its own for the field's response): 2.1 min on 16 vCPUs (AMD EPYC).", "Together these used 52 vCPU-minutes."]}}